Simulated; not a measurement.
{"formula": "Sr2Rh2Ir", "space_group": "Immm", "property": "magnetic moments under pressure", "method": {"name": "r²SCAN, from cells of slightly less and more volume with the shape and atoms relaxed, at 0 K", "program": "dft", "known_error": "In our tests of r²SCAN on three strongly magnetic metals, the net moment's fall with pressure was within 12% of the measured one in two of them, but three times too small in YFe₂, and in 29 crystals whose d ln m/d ln V was 1 or more, another meta-GGA found no magnetic order in half, and typically differed by a factor of two in the rest."}, "notes": ["The values leave out spin–orbit coupling.", "The remaining notes are on the crystal's structure and ground state.", "The magnetic orders were compared without spin–orbit coupling, which is strong on Rh, and can change which is lowest.", "r²SCAN can give a metal moments that are too large, or that the real one lacks, and can choose the wrong order."], "caution": "The crystal's structure or ground state is in some doubt; see the notes after the results.", "values": {"log_moment_slope_with_log_volume": 1.15, "hydrostatic_bulk_modulus_GPa": 85.7}, "structure": {"cell": {"a": 4.506, "b": 5.189, "c": 9.582}, "sites": [["Sr", "4i", 0, 0, 0.3039], ["Rh", "4g", 0, 0.2569, 0], ["Ir", "2b", 0, 0.5, 0.5]], "relaxed_in": "r²SCAN", "starting_structure": "a calculated one from the Alexandria database"}, "ground_state": {"method": "r²SCAN", "program": "dft", "energy_above_hull_meV_per_atom": 37, "magnetic_order": "antiferromagnetic", "kind_of_order_is_decided_in_this_method": false}, "notes_on_the_results": {"notes": ["With 2% less and more volume (steps of 0.02 in ln V), and the shape and atoms relaxed, in the same magnetic order, the pressure changes by +1.80 and −1.63 GPa, which is a bulk modulus of 85.7 GPa. Each 1% of volume changes a by 0.24%, b by 0.20% and c by 0.56%.", "The integral of the spin density's size, which is 0.36 μB per atom, changes by −2.30% when squeezed and by +2.30% when stretched, so d ln m/d ln V is 1.15.", "The remaining notes are on the crystal's structure and ground state.", "The magnetic order is undecided, since the lowest states are too close to rank with confidence."]}, "run_times": {"this_property": ["r²SCAN relaxation in a fixed cell, 8 runs (10 atoms, 392 k-points, spin-polarised): from 9 s (1 step) to 31 s (2 steps) on 16 vCPUs, summing to 2.5 min."]}}